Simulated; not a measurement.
{"formula": "Y2PtAu", "space_group": "Fm-3m", "property": "Mössbauer parameters", "of": {"nucleus": "197Au"}, "method": {"name": "r²SCAN", "program": "dft", "known_error": "In our tests on ten salts, and no alloy, its splittings missed the measured ones by 0.4 mm/s on average, and by as much where they were small."}, "notes": ["The parameters are for atoms at rest. They are calculated with harder PAW data than usual. Velocities are for the γ ray of 77.3 keV.", "The line was fitted to shifts from −1.47 to +2.45 mm/s, so one outside that range may be further off.", "The values leave out spin–orbit coupling."], "caution": "The crystal's structure or ground state is in some doubt; see the notes after the results.", "structure": {"cell": {"a": 7.065}, "sites": [["Y", "8c", 0.25, 0.25, 0.25], ["Pt", "4a", 0, 0, 0], ["Au", "4b", 0.5, 0.5, 0.5]], "relaxed_in": "r²SCAN", "starting_structure": "a calculated one from the Alexandria database"}, "values": {"sites": {"Au": {"isomer_shift_mm_per_s": null, "quadrupole_splitting_mm_per_s": 0}}}, "ground_state": {"method": "r²SCAN", "program": "dft", "energy_above_hull_meV_per_atom": 71, "magnetic_order": "none"}, "notes_on_the_results": {"notes": ["At Au the isomer shift comes out as +6.32 mm/s.", "By Löwdin's projections, Au's d orbitals hold 9.60 electrons. These counts move charge from anions to cations, so they compare only between sites with like neighbours, and to about 0.03 electron.", "The isomer shift is against a source in Pt, from the density at the nucleus by a straight line that is fitted to the measured shifts of 12 sites. It misses those by nearly a fifth of their range, so the shift isn't given as a value.", "The remaining notes are on the crystal's structure and ground state.", "The crystal lies 71 meV per atom above another structure of this formula, one from Alexandria in space group P2_1/m."]}, "run_times": {"this_property": ["r²SCAN single point with electric field gradients, 2 runs (4 atoms, 800 eV cutoff): 29 s (17×17×17 k-mesh) and 61 s (11,664 k-points) on 4 vCPUs (Intel Xeon).", "r²SCAN single point (4 atoms, 13×13×13 k-mesh): 11 s on 4 vCPUs (Intel Xeon).", "Together these used 6.7 vCPU-minutes."]}}